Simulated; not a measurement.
{"formula": "ScZn2Ga", "space_group": "Cmcm", "property": "relaxed structure and formation energy", "method": {"name": "r²SCAN", "program": "dft", "known_error": "On alloys and other crystals with few anions or none in our tests, it missed measured formation enthalpies by 0.05 eV per atom and volumes by 1.5% on average. Its competing phases and elements may have used any of our builds. Put on one zero, their energies agreed within 0.13 meV per atom in nine of ten, but about one magnetic run in fifty ended in another state."}, "notes": ["A learned potential took the relaxation's first steps, and DFT finished it. No distortion of lower symmetry was looked for, except any that an order of spins or orbitals brings, so the crystal may be unstable against one.", "The hull is built from a list of measured and predicted phases of these elements, in the same method. Most of those were relaxed by a learned potential and then loosely by DFT, which in a few left the potential's cell as it was.", "In our tests the cohesive energies of 22 transition metals missed by 0.4 eV per atom on average, and a compound carries its elements' errors in proportion.", "The states at the Fermi level are averaged over about 0.1 eV.", "A label such as Sc1 counts that element's sites, in the structure's order.", "The formation energy is relative to hcp Sc (ferromagnetic in r²SCAN, unlike the real metal; the moments lower that metal by about 40 meV per Sc atom), hcp Zn and α-Ga.", "Our list of phases has no other structure of this formula, so none was compared."], "values": {"formation_energy_eV_per_atom": -0.409, "energy_above_hull_meV_per_atom": 64, "cohesive_energy_eV_per_atom": 2.86, "band_gap_eV": 0.0, "states_at_fermi_level_per_eV_per_atom": 0.45, "unenhanced_sommerfeld_coefficient_mJ_per_K2_per_mol_of_atoms": 1.06, "density_g_per_cm3": 6.02, "volume_Å3_per_atom": 16.92, "magnetic_order": "none", "dimensions_of_bonding": 3, "is_polar": false, "nearest_neighbours_Å": {"Zn–Zn": 2.39, "Zn–Ga": 2.44, "Sc–Ga": 2.89}, "neighbours": {"Sc1": "4 Ga at 2.94 Å, 10 Zn (4 at 3.03, 2 at 3.21 and 4 at 3.44 Å) and 2 Sc at 3.67 Å", "Sc2": "4 Ga at 2.89 Å, 9 Zn at 2.93 to 3.09 Å and 2 Sc at 3.67 Å [2 more Ga at 3.62 Å]", "Zn1": "5 Zn (1 at 2.39 and 4 at 2.72 Å), 2 Ga at 2.48 Å and 5 Sc (1 at 3.05 and 4 at 3.44 Å) [distorted cuboctahedron]", "Zn2": "1 Zn at 2.39 Å, 2 Ga at 2.44 Å and 6 Sc (4 at 3.03 and 2 at 3.06 Å)", "Zn3": "3 Ga (2 at 2.50 and 1 at 2.62 Å), 3 Zn (1 at 2.56 and 2 at 2.72 Å) and 4 Sc (2 at 2.93, 1 at 3.09 and 1 at 3.21 Å) [2 more Zn at 3.13 Å]", "Ga": "5 Zn at 2.44 to 2.62 Å and 4 Sc (2 at 2.89 and 2 at 2.94 Å)"}, "shortest_distances_of_other_pairs_Å": {"Ga–Ga": 3.84}, "lowest_mixture_of_other_formulas": [{"formula": "ScZnGa", "space_group": "P6_3mc", "share_of_atoms": 0.576, "formation_energy_eV_per_atom": -0.617, "structure_is_from": "our own calculations"}, {"formula": "Sc2Zn17", "space_group": "R-3m", "share_of_atoms": 0.331, "formation_energy_eV_per_atom": -0.212, "structure_is_by_analogy": true}, {"formula": "Sc2ZnGa5", "space_group": "Pbam", "share_of_atoms": 0.093, "formation_energy_eV_per_atom": -0.519, "structure_is_from": "Alexandria"}], "energy_above_that_mixture_meV_per_atom": 64}, "structure": {"cell": {"a": 3.991, "b": 15.522, "c": 8.739}, "sites": [["Sc", "4a", 0, 0, 0], ["Sc", "4c", 0, 0.1903, 0.25], ["Zn", "4c", 0, 0.3868, 0.25], ["Zn", "4c", 0, 0.5409, 0.25], ["Zn", "8f", 0, 0.1985, 0.6035], ["Ga", "8f", 0, 0.3619, 0.5303]], "relaxed_in": "r²SCAN", "before_relaxation": {"source": "a calculated one from the Alexandria database", "space_group": "Cmcm", "cell": {"a": 4.003, "b": 15.745, "c": 8.84}, "sites": [["Sc", "4a", 0, 0, 0], ["Sc", "4c", 0, 0.1903, 0.25], ["Zn", "4c", 0, 0.3862, 0.25], ["Zn", "4c", 0, 0.5397, 0.25], ["Zn", "8f", 0, 0.1991, 0.6034], ["Ga", "8f", 0, 0.3623, 0.532]]}}, "notes_on_the_results": {"notes": ["No lower state came from starting with parallel or opposed spins."]}, "run_times": {"relaxation_and_ground_state": ["The learned potential PET-MAD, first guess at the structure, which DFT may not use (16 atoms): 7 s on 4 vCPUs (AMD EPYC).", "r²SCAN single point, 7 runs (16 atoms): from 20 s (144 k-points, light settings) to 63 s (108 k-points, spin-polarised, light settings) on 4 vCPUs (Intel Xeon), summing to 4.3 min.", "r²SCAN single point, 5 runs: from 9 s to 25 s (both of those: 32 atoms, 72 k-points, spin-polarised, light settings) on 16 vCPUs, summing to 93 s.", "r²SCAN relaxation (16 atoms, 160 k-points, 5 steps): 16 s on 16 vCPUs (Intel Xeon).", "r²SCAN single point with band energies (16 atoms, 192 k-points, bands at 168 k-points): 23 s on 16 vCPUs (Intel Xeon).", "Together these used 53 vCPU-minutes."]}}